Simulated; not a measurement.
{"formula": "Ca2LaCu2GaO7", "space_group": "Ima2", "property": "orbital make-up of the electronic states", "method": {"name": "r²SCAN+U (U = 3 eV on Cu), with Löwdin's projections of the states", "program": "our DFT code", "known_error": "In our tests on eleven compounds of Cr to Ni, VASP's U, which acts on other orbitals than our DFT code's, gave the d states 1 to 9 points more of the valence edge, in one made the lowest empty state another band's, and moved the d states' centre up by up to 0.4 eV and the anion's p down by up to 0.6 in the five where those were compared, while another choice of orbitals often changes a share by 10 to 60% of itself."}, "notes": ["Our DFT code projects the states on free atoms' orbitals, made orthogonal by Löwdin's method, and our own script averages over energy, so counts and shares are approximate.", "A shell's centre is the mean energy of the middle 80% of its filled states, over all its element's atoms, and its marks are the means around their 10% and 90% points. Its count includes its share of the bonds, so a formally empty shell has one too.", "What a shell has below the lowest energy that is counted, as in the 2s bands of N, O and F, is left out, so its count can be short.", "Energies are from the valence-band top, and states are counted down to −12 eV, or −17 for Ga 4s. A shell may have gaps between its marks, so its centre is a mean and needn't be a level. Weight in a distant band can pull a mark far out, and the centre too.", "The U lowers the filled states of the shell that it acts on and raises the empty ones, so these figures depend on its size.", "The shares of the highest filled and the lowest empty state are means over any states that are degenerate with them. Those within 0.3 eV can differ, since a flatter band nearby can outweigh that state.", "The rest of the states lies in shells that aren't named, such as most elements' outer s, or in no orbital, as between the atoms. Most metals' empty p shells aren't projected on, so their neighbours' counts and shares take in part of that weight.", "The empty d shell of Ca is projected on for the shares, and not for the counts.", "The d shells of Ca and La are wide enough to take in part of the neighbours' states, so their weight in the filled states can be too high.", "The f shell of La is empty in the free atom, so its count is mixed in from other states, and its weight in the filled states depends much on the projection.", "The remaining notes are on the crystal's structure and ground state.", "In our tests on ten oxides and oxychlorides of divalent Cu, the gap in r²SCAN with a U missed measured ones by 0.4 eV on average, and was from 1.0 too narrow to 0.4 too wide.", "r²SCAN+U can choose the wrong magnetic order, or give one to a crystal that really has none."], "caution": "The crystal's structure or ground state is in some doubt; see the notes after the results.", "structure": {"cell": {"a": 22.052, "b": 5.575, "c": 5.425}, "sites": [["Ca", "8c", 0.1545, 0.0392, 0], ["La", "4a", 0, 0, 0.0233], ["Cu", "8c", 0.0831, 0.5036, 0.022], ["Ga", "4b", 0.25, 0.5724, 0.9831], ["O", "4b", 0.25, 0.6191, 0.6341], ["O", "8c", 0.0707, 0.2423, 0.268], ["O", "8c", 0.0752, 0.7423, 0.2807], ["O", "8c", 0.1798, 0.07, 0.5754]], "relaxed_in": "r²SCAN+U (U = 3 eV on Cu)", "starting_structure": "a calculated one from the Alexandria database"}, "values": {"filled_shells": {"La 5d": {"electrons_per_atom": 1.2, "centre_eV": -3.08, "lower_mark_eV": -5.3, "upper_mark_eV": -1.4}, "La 4f": {"electrons_per_atom": 0.3, "centre_eV": -1.85, "lower_mark_eV": -4.5, "upper_mark_eV": -0.7}, "Cu 3d": {"electrons_per_atom": 9.2, "centre_eV": -3.65, "lower_mark_eV": -5.4, "upper_mark_eV": -1.3}, "Ga 4s": {"electrons_per_atom": 0.5, "centre_eV": -5.8, "lower_mark_eV": -6.4, "upper_mark_eV": -3.9}, "Ga 4p": {"electrons_per_atom": 0.8, "centre_eV": -3.54, "lower_mark_eV": -4.8, "upper_mark_eV": -1.9}, "O 2p": {"electrons_per_atom": 5.1, "centre_eV": -2.48, "lower_mark_eV": -5.1, "upper_mark_eV": -0.8}}, "shares_within_0.3_eV_of_the_valence_band_top_percent": {"O 2p": 70, "Cu 3d": 25, "La 4f": 1, "the rest": 4}, "shares_within_0.3_eV_of_the_conduction_band_bottom_percent": {"Cu 3d": 66, "O 2p": 19, "La 4f": 1, "La 5d": 1, "the rest": 13}, "shares_of_the_highest_filled_state_percent": {"O 2p": 74, "Cu 3d": 22, "La 4f": 1, "La 5d": 1, "the rest": 3}, "shares_of_the_lowest_empty_state_percent": {"Cu 3d": 69, "O 2p": 14, "La 4f": 1, "La 5d": 1, "the rest": 15}}, "ground_state": {"method": "r²SCAN+U", "program": "our DFT code", "energy_above_hull_meV_per_atom": 48, "magnetic_order": "antiferromagnetic"}, "notes_on_the_results": {"notes": ["The remaining notes are on the crystal's structure and ground state.", "Another structure of this formula, one from the Materials Project in space group P1, lies 8 meV per atom below the crystal.", "The electrons with a U may settle in several states, and this is the lowest that a search found in this cell."]}, "run_times": {"this_property": ["Our DFT code, r²SCAN+U single point with density of states, 2 runs (26 atoms, 5×5×5 k-mesh, 11×11×11 k-mesh for the density of states, spin-polarised): 10 to 12 min each on 16 vCPUs.", "Of these, the runs added for the analysis of the shells (methods run: r²SCAN+U) used 3.3 vCPU-hours.", "Of these, the runs added for the analysis of the band edges (methods run: r²SCAN+U) used 2.8 vCPU-hours.", "A calculation may also rest on runs that weren't added for it."]}}